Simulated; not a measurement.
{"material": "amorphous Sb₁₆Ge₁₄Se₅₃Te₁₇", "nominal_atomic_percent": {"Ge": 14.0, "Sb": 16.0, "Se": 53.0, "Te": 17.0}, "how_its_cells_were_made": "A learned potential (a NEP) cooled 6 melts of about 100 atoms (starting temperature 1200 K) at 0.7 K/ps, under 0.3 GPa, and another, PET-MAD, annealed them. VASP, in r²SCAN+rVV10 without spin, then relaxed each glass's atoms and volume at 0 K. The melts were cooled under a load, which was chosen to bring six trial glasses near their measured densities. So fast a quench leaves more disorder than a real glass has, and the composition may really crystallise or unmix.", "cell": "Number 2 of 6. One cell's values scatter about the glass's.", "atoms_in_the_cell": {"Ge": 14, "Sb": 16, "Se": 53, "Te": 17}, "structure": {"method": "A learned potential's quench, last relaxed in r²SCAN+rVV10 by our DFT code.", "cubic_cell_side_angstrom": 14.64, "positions_angstrom": {"Ge": [[3.24, 10.73, 6.89], [13.55, 4.08, 13.36], [3.01, 1.33, 2.32], [3.76, 4.84, 2.84], [12.13, 2.54, 5.74], [0.62, 13.29, 1.11], [5.56, 5.09, 9.51], [1.87, 13.4, 7.56], [0.93, 1.81, 14.04], [8.24, 10.99, 6.96], [5.68, 9.04, 12.7], [6.49, 2.11, 9.0], [12.31, 5.08, 3.93], [11.54, 5.44, 10.63]], "Sb": [[9.13, 4.37, 2.2], [14.2, 8.82, 10.6], [7.47, 11.49, 14.64], [13.76, 10.97, 3.31], [6.67, 14.06, 6.19], [1.26, 7.82, 5.94], [12.45, 0.18, 11.82], [9.41, 13.7, 9.32], [2.64, 6.47, 11.95], [2.79, 12.99, 4.08], [8.71, 10.0, 3.18], [13.32, 6.0, 7.42], [7.79, 6.91, 7.08], [3.38, 11.46, 12.2], [8.86, 1.05, 12.65], [6.63, 6.87, 0.91]], "Se": [[13.85, 5.61, 10.08], [5.2, 6.71, 12.49], [11.59, 4.97, 1.67], [4.81, 0.43, 9.28], [4.22, 10.07, 14.25], [5.7, 3.82, 7.49], [8.29, 1.09, 7.74], [3.46, 8.46, 7.3], [14.0, 8.6, 7.69], [10.87, 14.62, 13.89], [7.89, 13.62, 11.41], [11.03, 0.48, 5.39], [4.71, 11.51, 5.17], [8.47, 7.38, 2.74], [3.94, 6.43, 4.61], [9.77, 11.34, 1.17], [6.43, 7.28, 9.25], [12.89, 7.21, 4.64], [6.4, 10.76, 2.26], [8.61, 12.64, 5.21], [10.2, 10.38, 8.04], [1.99, 11.49, 1.53], [6.84, 12.28, 8.34], [0.8, 0.47, 2.68], [11.39, 3.83, 12.41], [10.69, 1.22, 10.21], [3.13, 2.37, 0.18], [13.77, 2.71, 0.65], [0.71, 14.12, 13.52], [5.35, 10.4, 10.82], [0.64, 3.08, 12.03], [3.23, 4.94, 9.93], [2.19, 5.5, 1.13], [13.86, 3.3, 4.31], [3.13, 2.93, 4.07], [7.91, 9.12, 13.48], [3.05, 0.19, 6.14], [0.3, 14.62, 8.8], [4.59, 14.26, 2.64], [5.8, 4.47, 1.7], [2.18, 8.71, 10.66], [7.07, 9.15, 5.97], [12.98, 12.75, 1.56], [10.26, 4.83, 8.8], [1.19, 5.46, 6.91], [3.28, 12.04, 8.9], [0.07, 9.97, 13.26], [12.71, 8.94, 2.01], [10.46, 4.19, 5.21], [12.98, 2.95, 7.96], [11.75, 11.27, 4.95], [1.01, 11.5, 6.3], [10.68, 7.62, 11.28]], "Te": [[11.3, 7.31, 13.85], [12.47, 10.18, 14.29], [4.1, 8.37, 2.94], [12.55, 13.22, 6.37], [9.12, 1.33, 2.26], [7.01, 3.54, 11.08], [11.77, 12.12, 11.25], [10.27, 7.69, 8.17], [8.48, 5.15, 14.17], [1.62, 7.87, 1.9], [7.19, 0.47, 0.33], [0.67, 2.13, 7.32], [14.02, 6.63, 13.75], [4.69, 13.75, 13.28], [7.39, 1.81, 4.29], [13.87, 11.54, 9.58], [3.74, 0.95, 11.49]]}}, "density": {"method": "The volume that VASP's r²SCAN+rVV10 gave after the learned potential's quench.", "known_error": "It was about 4% under the measured density in 32 chalcogenide glasses and films.", "g_per_cm3": 4.93}, "thermal_conductivity": {"method": "Calculated by the harmonic theory of Allen and Feldman, in r²SCAN+rVV10 without spin, by our plane-wave PAW DFT code. That relaxed the cell's atoms again at its volume, to 0.003 eV/Å, and found its force constants by perturbation theory, at 300 eV and Γ. They were interpolated to 4×4×4 wavevectors, with the long-ranged forces of the Born charges. A mode's diffusivity sums its couplings to the others by the heat flux, and we gave that sum's delta function a Gaussian's standard deviation of 0.35 meV, which is four spacings of the lower half of the modes. The modes have Bose–Einstein statistics, and the structure is frozen at every temperature. Anharmonicity, the long free paths of sound waves, any electrons' heat and a film's interfaces are left out.", "known_error": "It usually reads low, and it failed its check on changes. For about 35 chalcogenide glasses and films at room temperature, it gave a median of about 0.75 of the measured value, and 0.6 to 1.15 for eight in ten. Most bulk selenides read about 0.7, as did Ge₂Sb₂Te₅, the best-measured film, while one laboratory's films and two Te-rich glasses mostly read high. It followed the changes among bulk Ge–Ga–Se glasses, but among like tellurides it did worse than assuming none. Other temperatures are unchecked, and many such glasses soften or crystallise below 600 K.", "cautions": ["Some of these results are doubtful; see the notes after them."], "at_300_k_w_per_m_k": 0.148, "along_x_y_and_z_at_300_k_w_per_m_k": [0.125, 0.181, 0.138], "by_temperature_w_per_m_k": {"100 K": 0.137, "150 K": 0.143, "200 K": 0.146, "250 K": 0.147, "300 K": 0.148, "400 K": 0.149, "500 K": 0.149, "600 K": 0.149}, "notes_on_the_results": {"cautions": ["In this cell, some interpolated modes away from Γ are imaginary, and are left out."]}}, "dielectric_response": {"method": "Perturbation theory in r²SCAN+rVV10 by our DFT code, on one shifted k-point, with the ions' part from the harmonic modes at Γ. One soft mode can dominate that part in a cell.", "known_error": "These weren't checked against measurements, and defect levels in a quenched cell's gap can inflate them. In 99 chalcogenide cells the electronic constant was a median 6% above that of a method in VASP, and the static one 9%. In this cell, the program warned that the k-points may be too few for this response.", "electronic_dielectric_constant": 10.3, "static_dielectric_constant": 26.5, "mean_born_charges_e": {"Ge": 2.54, "Sb": 3.26, "Se": -1.64, "Te": -0.07}}, "run_times": ["r²SCAN+rVV10 relaxation, perturbation theory with a field and Allen–Feldman sums in our DFT code (100 atoms): 1,159 s on 16 vCPUs (AMD EPYC)."]}